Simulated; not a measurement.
{"material": "amorphous SiO₂/largely crystalline HfO₂ with an oxide layer of 75% Al and 25% Ac", "family": "dipole layers between amorphous silica and largely crystalline hafnia", "design": {"dopant": "Ac", "codopant": "Al", "share": 75}, "added_cations_1e14_per_cm2": {"Ac": 1.81, "Al": 5.44}, "method": "Learned potentials made this structure. NEP89 quenched the two films, and PET-MAD relaxed them, and then, with every mass set to 25 u, melted the middle of the stack at 5000 K, held it at 3200 K for 4.5 ps, cooled it to 1400 K in 9 ps and then to 100 K, and relaxed it. r²SCAN at 500 eV (PAW, Γ point, dipole correction) then relaxed it for up to 12 steps, towards 0.12 eV/Å. Atoms tagged 0 stayed where the potentials put them, and those tagged 2 moved as one body. The undoped stacks' and crystalline oxides' values were calculated beforehand in the DFT code, with the same PAW files. A threshold shift is the vacuum step of a blank, which is the same stack with a layer of HfO₂, less this stack's.", "check_against_measurements": "This method missed its check: for six elements, differences between mean shifts were 0.32 V off, where 0.25 was allowed and predicting no change gives 0.44. That supports a large change's direction, and not its size. The other quantities are unchecked. No measured shift was compared for Ac. Measured with Al alone, in other stacks: +40 mV for each 10¹⁴/cm² (Suarez-Segovia et al., IEEE Electron Device Letters), and +0.12 V for 0.56 nm of its oxide (Zheng et al., IEEE Transactions on Electron Devices, 2022).", "limits": "There is no silicon channel, gate metal or fixed charge, and the layer was put at the interface by hand. The potentials have no explicit long-range electrostatics. PET-MAD's energies favour large dipoles more than r²SCAN's do, so it probably exaggerates differences between layers. The slab's free faces can set its gap. The melt's height is fixed by an assumed volume for each oxide, which the added thickness mostly repeats.", "note": "This is one small glass. Its step scatters from glass to glass by 0.6 to 1.2 V, depending on the layer, so only the mean of many is a prediction. A state's shares are as the DFT code divides it among the atoms, and another division would give other shares.", "zero_of_the_shifts": "The blank only adds HfO₂ to HfO₂, which should shift nothing, yet its vacuum step lies 0.26 ± 0.05 V from that of the stack with no layer, for an unknown cause. So the zero of these shifts is unsure by about that much, and those from the blank were mostly more negative than the measured ones. This layer's mean shift is negative from the blank and positive from the stack with no layer, so the calculation doesn't show which way it moves a threshold.", "threshold_shift_of_all_cells_V": {"mean": -0.082, "standard_error": 0.082, "cells": 128, "mean_from_the_stack_with_no_layer": 0.183}, "r2SCAN": {"vacuum_step_hafnia_less_silica_eV": -1.908, "slab_gap_eV": 3.716, "highest_filled_state_shares": {"O": 0.95, "Si": 0.02, "Hf": 0.0, "Al": 0.01, "Ac": 0.02}, "lowest_empty_state_shares": {"O": 0.43, "Si": 0.0, "Hf": 0.56, "Al": 0.01, "Ac": 0.0}, "threshold_shift_V": 0.285, "largest_force_left_eV_per_angstrom": 0.112, "dopants": {"Ac": {"effective_coordination_number": 5.12, "oxygen_bond_angstrom": 2.492, "share_of_its_oxygens_on_Si": 0.55, "share_of_its_oxygens_on_Hf": 0.36}, "Al": {"effective_coordination_number": 4.06, "oxygen_bond_angstrom": 1.772, "share_of_its_oxygens_on_Si": 0.25, "share_of_its_oxygens_on_Hf": 0.65}}, "Si_O_Si_bridges": 44, "oxygens_on_one_Si": 8, "O_O_bonds": 0}, "structure_from_the_learned_potentials": {"cell_angstrom": [10.5, 10.5, 29.0], "elements": "O Si O Si O O O Si Si Si Si O O O O O O O Si O O O O O O O O Si Si O O O Si Si Si Si O O O O O Si O Si Si O O Si O O O Si Si Si O O Si O O O O O O O O O O Si Si O O Si O O O O Hf O Hf O Hf O O O O O O O Hf O O O O Hf O Hf Hf Hf Hf Hf O O O O O O O O Hf Hf O O O O O O O O Hf Hf O O Hf O Hf O O Hf O Hf O Hf O O Hf O Hf O Hf Hf O Hf O O O Al O O O Al O Ac O O Ac Al O O O O Al O Al Al", "tags": "11100011011101111000110011011101001011001111000111100000000100000100000112211211111112122112122122112222121111211122211212222222211211212212112211111111111111111111", "positions_angstrom": [[8.335, 6.03, 12.321], [2.871, 5.785, 11.472], [6.266, 2.423, 9.991], [8.991, 2.382, 6.452], [5.299, 9.043, 7.351], [9.316, 6.219, 5.366], [4.494, 2.808, 12.063], [9.628, 1.817, 11.375], [4.609, 7.704, 7.934], [6.339, 9.995, 12.757], [6.003, 2.519, 11.609], [3.501, 0.431, 12.824], [9.418, 9.768, 7.714], [2.971, 6.747, 15.269], [7.218, 5.333, 9.953], [3.198, 2.129, 18.367], [3.708, 5.244, 10.116], [3.86, 3.095, 8.24], [1.38, 1.75, 6.811], [6.755, 5.609, 5.359], [1.898, 9.811, 9.908], [4.882, 7.737, 9.508], [10.026, 8.776, 5.365], [5.055, 3.831, 6.1], [6.82, 3.842, 12.102], [8.591, 1.381, 10.181], [8.08, 2.36, 7.806], [5.011, 7.614, 11.088], [0.448, 4.57, 10.295], [1.037, 8.758, 12.256], [10.437, 7.407, 7.564], [6.333, 1.045, 12.293], [5.292, 5.45, 6.032], [2.692, 6.386, 6.383], [2.556, 0.722, 9.453], [8.342, 5.941, 8.992], [5.546, 9.024, 11.704], [9.795, 5.492, 9.623], [0.071, 2.704, 6.724], [8.96, 0.892, 5.748], [1.649, 4.022, 9.378], [3.162, 1.876, 12.22], [10.247, 3.288, 11.024], [0.682, 9.6, 10.93], [9.948, 10.167, 6.216], [8.339, 5.241, 7.551], [8.464, 3.611, 5.533], [7.409, 1.633, 9.116], [0.179, 0.574, 11.335], [6.105, 1.087, 18.087], [3.445, 7.367, 11.589], [4.161, 2.634, 6.717], [5.199, 0.071, 7.866], [8.218, 5.172, 5.932], [0.951, 0.298, 6.213], [2.693, 2.35, 6.046], [10.4, 7.28, 5.933], [2.547, 5.174, 7.476], [3.906, 0.121, 8.845], [10.106, 8.705, 10.072], [8.208, 7.57, 8.833], [5.4, 6.366, 7.399], [3.919, 6.022, 5.349], [6.625, 0.3, 8.574], [1.715, 1.569, 8.375], [2.709, 1.72, 10.676], [4.995, 1.237, 6.74], [9.597, 8.398, 8.564], [3.162, 4.442, 8.804], [3.12, 7.67, 7.277], [1.366, 6.71, 5.531], [7.088, 5.368, 11.588], [8.049, 7.811, 15.311], [1.833, 9.753, 23.647], [1.834, 6.255, 23.651], [10.402, 2.988, 14.997], [4.555, 4.622, 19.519], [1.831, 2.752, 23.647], [7.891, 0.457, 17.634], [5.15, 9.466, 19.831], [4.657, 1.036, 19.336], [5.494, 6.304, 19.938], [0.734, 9.496, 19.992], [5.35, 2.86, 20.03], [2.666, 3.956, 15.579], [4.238, 4.505, 21.638], [10.188, 5.212, 17.755], [9.487, 4.511, 21.636], [2.984, 8.004, 23.223], [7.912, 0.294, 15.531], [8.166, 9.55, 19.16], [9.491, 8.003, 21.638], [8.162, 7.012, 18.653], [2.98, 1.003, 23.22], [6.758, 1.006, 21.834], [1.675, 7.375, 16.635], [0.398, 9.753, 22.118], [5.648, 6.255, 22.122], [2.81, 8.669, 19.954], [6.413, 8.054, 18.724], [9.484, 1.01, 21.635], [1.513, 4.505, 21.833], [9.524, 9.757, 23.586], [9.522, 2.758, 23.587], [1.879, 9.116, 15.883], [9.526, 6.255, 23.593], [8.981, 1.773, 12.842], [0.096, 6.665, 15.439], [9.665, 8.208, 19.497], [0.715, 4.566, 19.328], [6.762, 4.506, 21.832], [0.542, 2.653, 20.01], [1.982, 1.277, 15.704], [6.615, 9.225, 17.11], [4.234, 1.004, 21.637], [7.085, 6.254, 23.65], [4.275, 9.756, 23.595], [0.012, 0.387, 17.451], [6.071, 5.105, 16.423], [8.229, 1.005, 23.219], [2.856, 10.446, 19.144], [4.275, 6.252, 23.591], [8.234, 8.004, 23.221], [1.518, 8.004, 21.831], [2.98, 4.502, 23.221], [7.082, 2.757, 23.648], [6.765, 8.003, 21.833], [5.644, 2.756, 22.121], [7.084, 9.754, 23.648], [1.278, 1.256, 18.704], [2.702, 7.573, 18.425], [5.646, 9.754, 22.122], [2.636, 4.758, 18.812], [8.556, 2.324, 17.655], [0.395, 2.755, 22.118], [8.094, 4.92, 16.224], [8.232, 4.505, 23.221], [1.509, 1.004, 21.831], [9.653, 3.544, 16.652], [0.397, 6.256, 22.122], [4.728, 4.098, 17.529], [9.02, 6.742, 16.714], [4.24, 8.01, 21.64], [4.272, 2.754, 23.59], [3.169, 5.196, 12.895], [6.986, 9.23, 15.389], [5.815, 6.4, 11.755], [0.355, 6.424, 20.042], [10.388, 7.995, 17.644], [2.88, 3.524, 17.308], [5.8, 6.784, 17.295], [9.631, 7.614, 13.318], [7.926, 9.652, 13.069], [5.211, 5.114, 14.772], [3.093, 8.937, 13.699], [8.875, 0.476, 13.978], [1.036, 3.113, 17.622], [5.68, 9.537, 14.216], [2.057, 2.631, 13.086], [1.25, 5.673, 11.262], [3.492, 5.212, 14.566], [10.296, 10.128, 14.503], [1.611, 2.674, 14.739], [0.796, 0.033, 15.87]]}, "structure_after_r2SCAN": {"cell_angstrom": [10.5, 10.5, 29.0], "elements": "O Si O Si O O O Si Si Si Si O O O O O O O Si O O O O O O O O Si Si O O O Si Si Si Si O O O O O Si O Si Si O O Si O O O Si Si Si O O Si O O O O O O O O O O Si Si O O Si O O O O Hf O Hf O Hf O O O O O O O Hf O O O O Hf O Hf Hf Hf Hf Hf O O O O O O O O Hf Hf O O O O O O O O Hf Hf O O Hf O Hf O O Hf O Hf O Hf O O Hf O Hf O Hf Hf O Hf O O O Al O O O Al O Ac O O Ac Al O O O O Al O Al Al", "tags": "11100011011101111000110011011101001011001111000111100000000100000100000112211211111112122112122122112222121111211122211212222222211211212212112211111111111111111111", "positions_angstrom": [[8.357, 5.981, 12.304], [2.856, 5.79, 11.434], [6.249, 2.456, 9.936], [8.991, 2.382, 6.452], [5.299, 9.043, 7.351], [9.316, 6.219, 5.366], [4.471, 2.817, 12.018], [9.632, 1.851, 11.336], [4.609, 7.704, 7.934], [6.326, 10.045, 12.694], [5.98, 2.542, 11.549], [3.679, 0.342, 12.676], [9.418, 9.768, 7.714], [2.864, 6.756, 15.296], [7.221, 5.32, 9.942], [3.215, 2.584, 18.265], [3.718, 5.242, 10.108], [3.86, 3.095, 8.24], [1.38, 1.75, 6.811], [6.755, 5.609, 5.359], [1.88, 9.81, 9.88], [4.865, 7.728, 9.506], [10.026, 8.776, 5.365], [5.055, 3.831, 6.1], [6.799, 3.838, 12.08], [8.584, 1.407, 10.162], [8.08, 2.36, 7.806], [5.034, 7.596, 11.078], [0.455, 4.59, 10.262], [1.058, 8.788, 12.247], [10.437, 7.407, 7.564], [6.339, 1.08, 12.207], [5.292, 5.45, 6.032], [2.692, 6.386, 6.383], [2.551, 0.719, 9.45], [8.342, 5.941, 8.992], [5.607, 8.996, 11.666], [9.798, 5.496, 9.59], [0.071, 2.704, 6.724], [8.96, 0.892, 5.748], [1.658, 4.016, 9.369], [3.21, 1.797, 12.213], [10.278, 3.306, 10.994], [0.676, 9.609, 10.916], [9.948, 10.167, 6.216], [8.339, 5.241, 7.551], [8.464, 3.611, 5.533], [7.401, 1.641, 9.1], [0.148, 0.576, 11.318], [6.142, 1.479, 18.013], [3.475, 7.345, 11.605], [4.161, 2.634, 6.717], [5.199, 0.071, 7.866], [8.218, 5.172, 5.932], [0.951, 0.298, 6.213], [2.693, 2.35, 6.046], [10.4, 7.28, 5.933], [2.547, 5.174, 7.476], [3.906, 0.121, 8.845], [10.099, 8.7, 10.076], [8.208, 7.57, 8.833], [5.4, 6.366, 7.399], [3.919, 6.022, 5.349], [6.625, 0.3, 8.574], [1.715, 1.569, 8.375], [2.66, 1.706, 10.692], [4.995, 1.237, 6.74], [9.597, 8.398, 8.564], [3.162, 4.442, 8.804], [3.12, 7.67, 7.277], [1.366, 6.71, 5.531], [7.097, 5.354, 11.574], [8.019, 8.062, 15.273], [1.807, 10.149, 23.509], [1.808, 6.652, 23.513], [10.492, 3.263, 14.892], [4.522, 5.026, 19.396], [1.806, 3.149, 23.509], [7.916, 0.768, 17.516], [5.095, 9.873, 19.72], [4.644, 1.445, 19.184], [5.466, 6.704, 19.815], [0.749, 9.859, 19.882], [5.326, 3.27, 19.902], [2.795, 3.979, 15.487], [4.212, 4.902, 21.499], [9.966, 5.486, 17.782], [9.462, 4.907, 21.498], [2.958, 8.4, 23.084], [7.87, 0.521, 15.425], [8.097, 9.889, 19.101], [9.466, 8.399, 21.5], [8.15, 7.383, 18.651], [2.955, 1.4, 23.082], [6.733, 1.402, 21.696], [1.612, 7.536, 16.622], [0.372, 10.15, 21.98], [5.623, 6.651, 21.984], [2.81, 9.123, 19.813], [6.409, 8.424, 18.674], [9.459, 1.406, 21.497], [1.487, 4.902, 21.695], [9.499, 10.154, 23.448], [9.497, 3.154, 23.449], [1.843, 9.252, 15.818], [9.5, 6.651, 23.455], [8.981, 1.879, 12.794], [0.017, 6.774, 15.468], [9.674, 8.616, 19.374], [0.648, 4.906, 19.233], [6.737, 4.903, 21.693], [0.574, 2.977, 19.836], [1.733, 1.447, 16.105], [6.566, 9.58, 17.057], [4.209, 1.401, 21.499], [7.06, 6.651, 23.512], [4.25, 10.152, 23.457], [-0.216, 0.501, 17.444], [6.05, 5.454, 16.246], [8.204, 1.402, 23.081], [2.827, 10.849, 18.88], [4.25, 6.649, 23.452], [8.209, 8.4, 23.083], [1.492, 8.401, 21.693], [2.955, 4.899, 23.083], [7.056, 3.153, 23.51], [6.74, 8.4, 21.695], [5.619, 3.152, 21.983], [7.058, 10.15, 23.51], [1.272, 1.648, 18.314], [2.698, 7.951, 18.361], [5.62, 10.15, 21.984], [2.593, 5.189, 18.696], [8.62, 2.627, 17.424], [0.37, 3.152, 21.98], [8.04, 5.215, 16.054], [8.207, 4.902, 23.083], [1.484, 1.401, 21.692], [9.626, 3.92, 16.451], [0.372, 6.652, 21.983], [4.702, 4.55, 17.413], [8.917, 7.015, 16.72], [4.214, 8.407, 21.502], [4.246, 3.151, 23.452], [3.05, 5.13, 12.85], [6.953, 9.456, 15.358], [5.827, 6.382, 11.745], [0.336, 6.802, 19.925], [10.361, 8.272, 17.533], [2.894, 3.975, 17.254], [5.943, 7.123, 17.161], [9.568, 7.684, 13.264], [7.925, 9.744, 13.0], [5.187, 5.458, 14.592], [3.137, 8.922, 13.675], [8.85, 0.576, 13.897], [1.032, 3.598, 17.465], [5.672, 9.638, 14.163], [2.137, 2.362, 13.247], [1.245, 5.733, 11.184], [3.467, 5.296, 14.486], [10.268, 10.271, 14.469], [1.639, 2.725, 14.838], [0.639, 0.067, 15.917]]}, "run_times": ["melt and quench of 2 cells with the learned potential PET-MAD, 64 runs (164 atoms): 2,962 to 7,570 s each on 4 vCPUs (AMD EPYC).", "r²SCAN relaxation, 128 runs (164 atoms): 256 to 1,338 s each on 16 vCPUs (AMD EPYC, Intel Xeon).", "HSE06 single point, 4 runs (164 atoms): 573 to 1,251 s each on 16 vCPUs (AMD EPYC, Intel Xeon)."]}